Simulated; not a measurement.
{"step": "PtF3* → PtF2* + F*", "face": "Pt(111)", "about": "Part of a network of reactions for the thermal atomic layer deposition of Pt on itself. The slab was cut from the crystal at rev-vdW-DF2's lattice (a = 3.954 Å), and is 6.8 Å thick, with its lowest 50% of atoms held. In rev-vdW-DF2's tests of this slab with Cl, CO and an adatom, a finer k-mesh than the energies' moved an energy of adsorption by up to 0.02 eV (1.5%), a wider cell (where the site was the same) by 0.03 eV (1.7%), and more held layers by 0.04 eV (2.7%), where the percentages are of those energies' mean size.", "method": "Plane-wave PAW DFT in our DFT code. rev-vdW-DF2 made the structures and vibrations, from starts that learned potentials proposed, and r²SCAN+rVV10, optB88-vdW and RPBE are single points on those structures. optB88-vdW is close kin to rev-vdW-DF2, so their agreement shows little, and RPBE has no dispersion, so it binds large fragments too weakly. A star marks what is adsorbed. Each fragment is alone in its cell on a clean face, where a film that grows is crowded and rough. Energies are electronic, with no zero-point energy unless they say so. The slab is Pt76, with its lowest 38 atoms held, in a cell of 1.29 nm² by 25 Å, with a dipole correction. Its k-mesh is 2×2 shifted for structures and 3×3 shifted for energies, which are extrapolated from a Gaussian smearing of 0.2 eV. Each energy had a search for lower electronic states. rev-vdW-DF2's also tested for a magnet, and the other methods have spin only where it found one. Wavenumbers are with the slab held still, so by the reduced mass the stretch of a bond to one of its atoms is too low, by up to about half where that atom is much the lighter. Reactants and products are each at their lowest found, and apart, from runs that aren't among those timed here. Atoms count as bonded within 1.22 times the sum of their covalent radii plus 0.1 Å, and hollows of different stacking aren't told apart.", "search": "The learned potential PET-MAD began 18 scans and 40 guesses with the bonds half made, and refined the lowest, which it also tried at 24 other places. Another learned potential climbed from 32 copies of the lowest tops. DFT tried 2 of the lowest paths, and a lower one may exist. Moves between sites and conformers are taken to be faster than the step. One calculator jumped between all these structures, which is the likely cause of any warning on its trajectory's energy.", "known_errors": ["Against 15 barriers of small molecules on Ru, Rh, Ir and NiAl, derived from measurements (three are those of functionals that match molecular beams, one of them RPBE), the mean absolute error was 0.41 eV (46% of the mean size) in rev-vdW-DF2, 0.50 (55%) in r²SCAN+rVV10, 0.35 (39%) in optB88-vdW and 0.16 (18%) in RPBE. On average rev-vdW-DF2 put the 7 from the gas 0.56 eV (77%) too low, the 5 splittings on the surface 0.29 eV (31%) too low and the 3 recombinations 0.28 eV (22%) too high. In rev-vdW-DF2, 29 differences between them of over 0.2 eV (0.87 on average) were 58% off, and 86% had the right sign. So rev-vdW-DF2 missed our pass mark (0.2 eV and 25%, with differences under 50% off and 85% right in sign). RPBE met it. Trends between faces are barely tested. No measured case had a halogen, a precursor or a large ligand, or was on Mo or a silicide.", "In all 26 whole reactions that were checked against tabulated enthalpies (of metal halides, carbonyls and RuO₄), all four methods put the way from the gaseous precursor to the film too far uphill, by a mean 1.6 to 1.9 eV a molecule (47% to 57% of the mean size). Their spread doesn't show this error, and how it's shared among the steps is unknown.", "A random 162 steps were searched again on PET-MAD alone, about three times as hard and from another seed. In rev-vdW-DF2 its top was over 0.1 eV lower (about 14% of a typical barrier) in 24, and that much higher in 11. Only 10 of the lower ones were converged saddles that lead to the products, and those were at most 0.5 eV lower.", "As a test of the program alone, VASP made r²SCAN+rVV10 single points on the same structures for 1099 steps of smaller fragments without spin. Its barriers differed from our DFT code's by a mean 0.004 eV (0.6% of their mean size), and by at most 0.03."], "outcome": "The top is a saddle that was converged on DFT's forces, with a negative curvature along its mode. DFT relaxations from its two sides gave the structures before and after it. Those could stop at 0.05 eV/Å, so either may be a shelf and no true minimum.", "top_above_the_reactants_eV": {"rev-vdW-DF2": 0.92, "r²SCAN+rVV10": 0.87, "optB88-vdW": 0.91, "RPBE": 1.13, "range": "0.26 eV, 27% of their mean size (0.05 eV without RPBE)"}, "reaction_energy_eV": {"rev-vdW-DF2": 0.32, "r²SCAN+rVV10": 0.26, "optB88-vdW": 0.32, "RPBE": 0.42, "range": "0.16 eV, 48% of their mean size (0.06 eV without RPBE)", "signs": "agree"}, "rates": {"about": "By transition-state theory, at kT/h over the highest in free energy of the top and the two sides, with no tunnelling, diffusion or count of equivalent paths. Where two fragments meet, a constant is per site, and is to be multiplied by both coverages. The adsorbate's atoms vibrate harmonically on a rigid slab, with imaginary modes and those under 50 cm⁻¹ raised to that, which understates the entropy of what is loosely bound.", "°C": [200, 300, 400], "forward": {"rev-vdW-DF2_zero_point_change_to_the_top_eV": -0.03, "rev-vdW-DF2_prefactor_over_the_top_at_300_°C_per_s": "4.0e+12", "log10_rate_constant_per_s": {"rev-vdW-DF2": [3.0, 4.7, 5.9], "r²SCAN+rVV10": [3.6, 5.2, 6.3], "optB88-vdW": [3.2, 4.8, 6.0], "RPBE": [0.8, 2.9, 4.3], "range": [2.8, 2.3, 2.0], "range_without_RPBE": [0.6, 0.5, 0.4]}}, "backward": {"rev-vdW-DF2_zero_point_change_to_the_top_eV": -0.01, "rev-vdW-DF2_prefactor_over_the_top_at_300_°C_per_s": "2.3e+12", "log10_rate_constant_per_s": {"rev-vdW-DF2": [6.1, 7.2, 8.0], "r²SCAN+rVV10": [6.0, 7.1, 7.9], "optB88-vdW": [6.2, 7.3, 8.0], "RPBE": [4.9, 6.2, 7.2], "range": [1.3, 1.1, 0.8], "range_without_RPBE": [0.2, 0.2, 0.1]}}}, "in_rev-vdW-DF2": {"apart": {"PtF3*": "Pt to 2 Pt; F to 1 Pt (×2)", "PtF2*": "Pt to 2 Pt; F to 1 Pt (×2)", "F*": "F to 1 Pt"}, "along_the_path": {"before": {"eV_against_the_top_on_the_structures_mesh": -0.9, "parting_Pt1–F3_Å": 1.92, "bonded": "Pt to 2 Pt; F to 1 Pt (×2)"}, "top": {"eV_against_the_top_on_the_structures_mesh": 0.0, "parting_Pt1–F3_Å": 2.33, "bonded": "Pt to 2 Pt; F to 1 Pt (×3)"}, "after": {"eV_against_the_top_on_the_structures_mesh": -0.6, "parting_Pt1–F3_Å": 4.15, "bonded": "Pt to 2 Pt; F to 1 Pt (×3)"}}, "at_the_top": {"bonds_to_the_slab_Å": {"Pt1–Pt(s)": [2.55, 2.67], "F2–Pt(s)": [2.26], "F3–Pt(s)": [2.21], "F4–Pt(s)": [2.23]}, "own_bonds_Å": {"Pt1–F2": 1.98, "Pt1–F3": 2.33, "Pt1–F4": 1.98}, "bader_charge_e": -0.91, "bader_charges_e": {"Pt1": 0.77, "F2": -0.56, "F3": -0.57, "F4": -0.56}, "work_function_eV": {"clean": 5.95, "with_it": 6.22}, "d_band_centre_of_the_bonded_atoms_when_clean_eV": -2.18, "largest_move_of_a_slab_atom_Å": 0.18, "wavenumbers_cm-1": "95i 53 65 88 120 133 206 214 282 294 478 485", "structure_Å": "Pt1 0.00 0.00 2.11; F2 0.78 1.82 2.19; F3 -2.13 0.94 2.12; F4 -0.81 -1.81 2.16; Pt(s) 1.34 -0.54 0.01; Pt(s) -1.49 0.74 0.02; Pt(s) 0.88 2.37 0.00; Pt(s) -1.09 -2.24 -0.01"}}, "run_times": ["a search for a fragment's poses with the learned potential PET-MAD (80 atoms): 380 s on 16 vCPUs (AMD EPYC).", "a search for a step's saddles with the learned potential PET-MAD (80 atoms): 989 s on 16 vCPUs (AMD EPYC).", "rev-vdW-DF2 search for a saddle and its ends in our DFT code, with the learned potential PET-MAD choosing the steps (80 atoms): 1,406 s on 16 vCPUs (Intel Xeon).", "rev-vdW-DF2 relaxation of a slab in our DFT code (76 atoms): 85 s on 16 vCPUs (Intel Xeon).", "rev-vdW-DF2 single point on a slab in our DFT code, with a search for lower electronic states, 3 runs (76 to 80 atoms): 26 to 482 s each on 16 vCPUs (AMD EPYC).", "r²SCAN+rVV10 single point on a slab in our DFT code, with a search for lower electronic states, 2 runs (76 to 80 atoms): 201 to 276 s each on 16 vCPUs (AMD EPYC).", "optB88-vdW single point on a slab in our DFT code, with a search for lower electronic states, 2 runs (76 to 80 atoms): 106 to 155 s each on 16 vCPUs (AMD EPYC, Intel Xeon).", "RPBE single point on a slab in our DFT code, with a search for lower electronic states, 2 runs (76 to 80 atoms): 61 to 88 s each on 16 vCPUs (AMD EPYC, Intel Xeon).", "searches for saddles and their ends with a learned potential, and not DFT (80 atoms): 14 s on one shared H100.", "rev-vdW-DF2 force constants of an adsorbate by finite differences in our DFT code (80 atoms): 1,868 s on 16 vCPUs (Intel Xeon)."]}